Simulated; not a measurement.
{"formula": "Mg3HgO4", "space_group": "Cmmm", "property": "point defect", "of": {"defect": "F on O's site", "site": ["O", "4h", 0.2184, 0, 0.5]}, "method": {"name": "HSE06 supercell at one k-point, with the atoms held where r²SCAN left them after a search in PBEsol, and corrected for its size", "program": "VASP 6.6.1, with our DFT code for the band gap and the permittivities, and pydefect 0.10.1 for the correction", "known_error": "Twenty donors' levels were 0.13 eV from measured ones on average, but the eight deeper than 0.1 eV were 0.3 off and the worst 1.2."}, "notes": ["Charges from +1 to −1 were calculated, in a supercell of 96 atoms whose images lie 10.8 Å apart. There, at one mean-value k-point, away from Γ, VASP relaxed twelve defect structures with PBEsol, and then, with r²SCAN, the best at each charge that the defect held. A relaxation stops, often at its first step in the second functional, once it is predicted to gain under 4 meV more in the first or 8 meV in the second, and that gain is counted. One that runs out of steps may have up to 50 meV left. The size correction (after Kumagai and Oba) uses a static permittivity of 18 to 22 by axis. Of two sites it is on the one that is lowest at a charge of +1, by 0.24 eV in PBEsol. Its other charges were started only there, and on another site its levels may differ.", "Only the nearest neighbours are listed, so longer bonds may be left out.", "A shallow level's depth isn't the hybrid's own, since the model takes its mass and permittivity from the study in r²SCAN.", "The remaining notes are on the crystal's structure and ground state.", "The gap in r²SCAN is typically 20 to 30% too narrow, by our tests."], "caution": "Some of these results are doubtful; see the notes after them.", "values": {"host_band_gap_eV": 2.15, "stable_charges": [1, 0], "transition_levels": [{"charges": "+1/0", "above_valence_band_eV": 2.15, "below_conduction_band_eV": 0.0, "kind": "shallow donor"}]}, "structure": {"cell": {"a": 6.297, "b": 8.805, "c": 3.1}, "sites": [["Mg", "2a", 0, 0, 0], ["Mg", "4f", 0.25, 0.25, 0.5], ["Hg", "2b", 0.5, 0, 0], ["O", "4h", 0.2184, 0, 0.5], ["O", "4i", 0, 0.2371, 0]], "relaxed_in": "r²SCAN", "starting_structure": "a guess, made by putting other elements into a known structure and scaling its cell"}, "ground_state": {"method": "r²SCAN", "program": "our DFT code", "energy_above_hull_meV_per_atom": 171, "magnetic_order": "none"}, "notes_on_the_results": {"notes": ["VASP then ran HSE06 on two of the defect's structures and on the perfect cell, with the atoms held. Those are the states that were stable in r²SCAN or might become so, and the hybrid hasn't tested any other charge. The valence-band top is the perfect cell's highest level, moved by r²SCAN's step from its k-point to the true top, and the gap of 2.1 eV is HSE06's by our DFT code. These values leave out spin–orbit coupling, which narrows the ground state's gap by 0.05 eV.", "As the Fermi level rises through the gap, the defect's charge goes from +1 to 0. (+1/0) is shallow: no deeper state of its electron was found, and a hydrogen-like model with a calculated band mass of 0.27 free-electron masses binds it by under 0.01 eV. No negative state was found to be stable in the gap.", "Counting from the valence-band top, the study from r²SCAN's energies, in the same gap, has (+1/0) shallow, under 0.01 eV from the conduction-band bottom by a hydrogen-like model.", "At a charge of +1, it has 4 Mg at 2.05 to 2.40 Å and 2 Hg at 2.53 Å, where O had 4 Mg at 2.07 to 2.21 Å and 2 Hg at 2.35 Å.", "In HSE06 some of the charge is in a band at a charge of 0, so that state is left out.", "At a charge of −1 the extra electrons spread widely from each of the search's usual starting structures that settled in PBEsol, whose conduction band lies too low. So four distorted starting structures were relaxed again at a k-point where that band lies 0.81 eV higher. The lowest structure that kept those electrons localised was relaxed in r²SCAN at the usual k-point, and kept them there too.", "These further numbers aren't settled. A state at a charge of 0 isn't counted, since some of the charge is in a band. If it is counted, then by HSE06's own states, at +1 and 0, (+1/0) lies 0.44 eV inside the conduction band. The energy of so spread an electron depends on the cell. At its one k-point, the perfect crystal's lowest empty level lies 0.74 eV above the conduction-band bottom, and the electron gains up to 0.13 eV by exchange with itself."]}, "run_times": {"this_property": ["Our DFT code, r²SCAN single point (8 atoms, 120 k-points): 4 s on 4 vCPUs (AMD EPYC).", "Our DFT code, HSE06 single point with band energies (8 atoms, 225 k-points, bands at 4 k-points): 50 s on 16 vCPUs (AMD EPYC).", "Our DFT code, r²SCAN single point with band energies (8 atoms, 250 k-points, bands at 4 k-points): 4 s on 4 vCPUs (AMD EPYC).", "Our DFT code, r²SCAN DFPT Γ-point phonons, permittivity and Born charges with their ground state (8 atoms, 180 k-points, further k-points of its own for the field's response): 21 s on 16 vCPUs (AMD EPYC).", "pydefect, finite-size charge corrections, 16 runs: 2 s each on 4 vCPUs (AMD EPYC), summing to 32 s.", "Its runs, timed or not, include those on the perfect crystal, and the semilocal search for the defect's structures."]}}